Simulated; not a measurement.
{"formula": "Mg2Si", "space_group": "Fm-3m", "property": "the elastic constants, and the bulk, shear and Young's moduli", "method": {"name": "small strains, starting from the crystal as relaxed in revTPSS", "program": "VASP 6.6.1", "run_in": "revTPSS", "as_run": ["VASP strained the relaxed crystal, in revTPSS."], "in_general": "The cell is strained slightly along each independent direction, its atoms are relaxed, and the elastic constants are read from the stresses, in the ground state's own method and magnetic order. The moduli are Hill's means for a dense polycrystal at 0 K. They say how a perfect crystal gives at first, and nothing of when it yields or breaks. Our DFT code, VASP or ABINIT gives the forces and stresses, and our own scripts fit the constants to them. Outside our DFT code they also relax the atoms, and they correct VASP's stress for its cutoff."}, "notes": ["VASP strained the relaxed crystal, in revTPSS."], "values": {"bulk_modulus_in_GPa": 56, "shear_modulus_in_GPa": 47, "Young's_modulus_in_GPa": 110}, "structure": {"cell": {"a": 6.339}, "sites": [["Mg", "8c", 0.25, 0.25, 0.25], ["Si", "4a", 0, 0, 0]], "relaxed_in": "revTPSS", "starting_structure": "a measured one from the Crystallography Open Database"}, "notes_on_the_results": {"notes": ["Elastic constants in GPa (atoms relaxed under strains of about 1%): C₁₁ = 119, C₁₂ = 24.9, C₄₄ = 46.4.", "A polycrystal, by Hill's mean: bulk modulus 56.4 GPa, shear modulus 46.7 GPa, Young's modulus 110 GPa, Poisson's ratio 0.18."]}, "run_times": {"this_calculation": ["The learned potential PET-OMat, finite-difference Hessian to precondition DFT's relaxation, 2 runs (3 atoms): 10 s each on 4 vCPUs (AMD EPYC).", "VASP, revTPSS relaxation in a fixed cell for the elastic constants, 2 runs (3 atoms, 17×17×17 k-mesh, 2 steps): 1.7 to 1.9 min each on 16 vCPUs (AMD EPYC).", "Together these used 60 vCPU-minutes."]}}